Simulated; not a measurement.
{"formula": "ErLuAg2O4", "space_group": "P-3m1", "property": "effective masses", "method": {"name": "r²SCAN without spin–orbit coupling or phonons, as the bare bands' conductivity masses, averaged over each edge's carriers at 300 K", "program": "Our DFT code and BoltzTraP2 26.3.1", "known_error": "We have no test with 4f electrons in the core, and in our tests against HSE06 with spin–orbit coupling, r²SCAN's mean masses were 8% off for the electrons of 12 semiconductors and 13% off for the holes of nine, which were mostly too light."}, "notes": ["A carrier's mass is the harmonic mean over directions.", "The distance to the next band is the least at one k-point, among the states within 0.1 eV of the edge.", "Real 4f levels, which are left out, can lie within the gap, and then take the place of a band edge.", "r²SCAN puts lutetium's filled 4f level too high, so it may form the valence top here or mix into it, where a real crystal's doesn't.", "The remaining notes are on the crystal's structure and ground state.", "Er is calculated as trivalent, with its 4f electrons held in the core, so their moment and levels are left out. Its PAW file is pslibrary's, regenerated with an added f projector that was set by agreement with VASP.", "r²SCAN puts Cu's and Ag's filled d levels too high, so such a compound's gap is typically 0.8 to 1.5 eV too narrow, and can close."], "structure": {"cell": {"a": 3.424, "c": 12.437}, "sites": [["Ag", "2d", "1/3", "2/3", 0.2505], ["Er", "1a", 0, 0, 0], ["Lu", "1b", 0, 0, 0.5], ["O", "2d", "1/3", "2/3", 0.0846], ["O", "2d", "1/3", "2/3", 0.4166]], "relaxed_in": "r²SCAN", "starting_structure": "a calculated one from the Open Quantum Materials Database"}, "values": {"electron_mass_mₑ": 0.57, "electron_masses_by_direction_mₑ": {"in the ab plane": 0.85, "along c": 0.34}, "electron_density_of_states_mass_mₑ": 0.61, "effective_density_of_conduction_states_at_300_K_per_cm3": 1.2e+19, "conduction_bottom_at": "Γ", "distance_to_the_next_conduction_band_eV": 1.18, "hole_mass_mₑ": 2.4, "hole_masses_by_direction_mₑ": {"in the ab plane": 1.8, "along c": 7.4}, "hole_density_of_states_mass_mₑ": 8.9, "effective_density_of_valence_states_at_300_K_per_cm3": 6.7e+20, "valence_top_at": "M", "distance_to_the_next_valence_band_eV": 0.0}, "ground_state": {"method": "r²SCAN", "program": "our DFT code", "energy_above_hull_meV_per_atom": 1, "magnetic_order_without_4f_moments": "none"}, "run_times": {"this_property": ["Our DFT code, r²SCAN single point with band energies (8 atoms, 98 k-points, bands at 69 k-points): 17 s on 4 vCPUs (Intel Xeon).", "Our DFT code, r²SCAN single point with band energies, 4 runs (8 atoms, 98 k-points): from 3 s (bands at 259 k-points) to 9 s (bands at 320 k-points) on 16 vCPUs, summing to 30 s.", "BoltzTraP2, band interpolation and Boltzmann transport (8 atoms, 4 bands, 545 irreducible k-points): 12 s on 4 vCPUs (AMD EPYC).", "Together these used 9.9 vCPU-minutes."]}}